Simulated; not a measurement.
{"formula": "Co2As2O7", "space_group": "P-1", "property": "band gap", "method": {"name": "HSE06, without phonons or spin–orbit coupling", "program": "dft", "known_error": "In our tests on 44 magnetic insulators of 3d metals, HSE06 missed the measured gap, mostly an edge of absorption, by 0.7 eV on average, and was usually too wide."}, "notes": ["Whether the gap is direct is judged in the zone of the magnetic cell, which is twice as large as the crystal's primitive cell and folds its bands.", "Excitations within a partly filled d shell can absorb light far below this gap.", "The remaining notes are on the crystal's structure and ground state.", "r²SCAN+U can choose the wrong magnetic order, or give one to a crystal that really has none."], "caution": "The crystal's structure or ground state is in some doubt; see the notes after the results.", "structure": {"cell": {"a": 5.338, "b": 7.686, "c": 16.084, "alpha": 82.45, "beta": 88.45, "gamma": 85.25}, "sites": [["Co", "2i", 0.0933, 0.7395, 0.2391], ["Co", "2i", 0.1184, 0.818, 0.563], ["Co", "2i", 0.2734, 0.392, 0.039], ["Co", "2i", 0.3463, 0.4011, 0.3668], ["Co", "2i", 0.4952, 0.0322, 0.1621], ["As", "2i", 0.0135, 0.7341, 0.775], ["As", "2i", 0.1965, 0.3776, 0.5761], ["As", "2i", 0.2084, 0.8214, 0.0268], ["As", "2i", 0.3781, 0.3887, 0.8285], ["As", "2i", 0.3782, 0.965, 0.3687], ["O", "1a", 0, 0, 0], ["O", "2i", 0.0593, 0.6267, 0.3611], ["O", "2i", 0.0522, 0.643, 0.0239], ["O", "2i", 0.0841, 0.2565, 0.3248], ["O", "2i", 0.0955, 0.5054, 0.7933], ["O", "2i", 0.153, 0.3288, 0.4797], ["O", "2i", 0.1434, 0.9413, 0.4398], ["O", "2i", 0.2145, 0.2459, 0.1519], ["O", "2i", 0.2658, 0.8384, 0.781], ["O", "2i", 0.248, 0.1947, 0.8256], ["O", "2i", 0.2816, 0.8387, 0.1266], ["O", "2i", 0.2756, 0.9536, 0.2711], ["O", "2i", 0.3374, 0.5668, 0.5738], ["O", "2i", 0.4037, 0.5567, 0.2457], ["O", "2i", 0.4114, 0.223, 0.6271], ["O", "2i", 0.4374, 0.4595, 0.9202], ["O", "2i", 0.4537, 0.8697, 0.6132], ["O", "2i", 0.4539, 0.8364, 0.9604]], "relaxed_in": "r²SCAN+U (U = 2.3 eV on Co)", "starting_structure": "a measured one from the Crystallography Open Database"}, "values": {"band_gap_eV": 3.44, "gap_type": "indirect", "least_direct_gap_eV": 3.52, "sizes_of_the_largest_moments_within_atomic_spheres_μB": {"Co": 2.64}}, "ground_state": {"method": "r²SCAN+U", "program": "dft", "energy_above_hull_meV_per_atom": 14, "band_gap_eV": 2.54, "magnetic_order": "antiferromagnetic", "kind_of_order_is_decided_in_this_method": false}, "notes_on_the_results": {"notes": ["The remaining notes are on the crystal's structure and ground state.", "The magnetic order is undecided, since the lowest states are too close to rank with confidence.", "The electrons with a U may settle in several states, and the search for others didn't end, so a lower one may have been missed."]}, "run_times": {"this_property": ["HSE06 single point with band energies (110 atoms, 3 k-points, bands at 2 k-points, spin-polarised): 3.4 min on 32 vCPUs (AMD EPYC)."]}}